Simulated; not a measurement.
{"title": "A matched pair for the selective deposition of Cu: Cu(hfac)₂, with no inhibitor, on Ru(0001) and on Si₃N₄", "precursor": "Cu(hfac)₂ [bis(hexafluoroacetylacetonato)copper]", "co-reactant": "H₂ [hydrogen]", "series": ["Selective deposition: each precursor, with no inhibitor, on two surfaces. The first is bare Ru(0001), and the second is amorphous Si₃N₄ with 4.3 NH₂ and 4.3 NH per nm²"], "method": "Plane-wave PAW DFT, on periodic slabs. Learned potentials quenched any glass and proposed the poses and paths, and r²SCAN+rVV10 refined the lowest, so it gives the structures, bond lengths and charges. The other functionals' energies are single points on those structures, with hybrids only where the slab has a gap. A lower pose or path may exist, and only a few sorts of first reaction were searched.", "known_errors": "Such calculations failed our test of whether they predict a measured selectivity. A kinetic rule, which we fixed beforehand, turned their energies into a call of growth on one surface, on the other, or with no selectivity. It was right for 22 of 50 published cases (44%), where always saying “no selectivity” is right for 25. Of the 25 selective cases it got 6 and had 3 backwards, and it called 9 of the other 25 selective. Where all the functionals agreed it was right for 19 of 38. On 24 further cases it got 11, as does that same guess. This tests the slabs, the energies and that rule together, and says nothing of any one energy's accuracy. The simpler comparisons of rates that are given here weren't tested themselves, and neither they nor the methods' agreement should be read as a forecast of whether or where a film grows. Each surface is one small, ideal patch, which is taken to stay as it is. A rate is that of the most reactive site that was found, however scarce, so a face with few such sites can seem as reactive as one with many. Steps, grain boundaries, dirt, later reactions, the precursor's decomposition in the gas and the growth of nuclei are left out, so a ratio of first steps' rates isn't a film's selectivity. This method's transition states missed our check against measurements: r²SCAN+rVV10 put 18 of 19, mostly of small molecules on silicon and metals, lower against the gas than experiments do, and was off by 0.38 eV on average (76% of their mean size, or 3.7 decades in a rate at 250 °C), and rev-vdW-DF2 by 0.30 eV (59%). A second check judged r²SCAN+rVV10's mean errors by pass marks that we fixed beforehand. Its measurements are mostly of small molecules, and its desorptions mostly of weakly bound ones, near 200 K. The 55 free-energy barriers to desorption from metals were 22% off, mostly too high, which passes, but is no better than guessing one value for all (rev-vdW-DF2 was 30% off, mostly too low, and misses). Without Au and Ag r²SCAN+rVV10's error is 32%, which would miss. The 31 on bare oxides and graphite were 18% off, which passes (rev-vdW-DF2 was 29% off, and misses). The 20 prefactors of desorption were 1.5 decades off, mostly too high, which only just passes, but is no better than guessing one value for all. The 16 free-energy barriers to a first reaction on metals were 26% off, mostly too low, which misses (rev-vdW-DF2 was 26% off, mostly too low, and misses). The 14 free-energy barriers to a layer's decomposition on metals were 51% off, mostly too high, which misses, and is no better than guessing one value for all (rev-vdW-DF2 was 50% off, and misses). The worst was four times too high, in a perfect layer that left its fragments no free site, and 3 more layers gave no value. The 10 chances that a precursor reacts at a collision were 4.2 decades off, too high in 8, which misses, and is no better than guessing one value for all (rev-vdW-DF2 was 4.0 decades off, too high in 8, and misses). About half of those references are our estimates from the dose that saturates a face, whereas the calculation is for its best site. The 12 chances that H₂ or CH₄ reacts at a collision with a metal were 1.6 decades off, too high in 12, which passes (rev-vdW-DF2 was 1.0 decades off, too high in 10, and passes). The 43 full layers' densities were 27% off, which misses. On metals the outcome was right for 42 of 43 molecules that react on heating, and 18 of 27 that leave whole, which misses. Another 5 of its slowest cases hadn't ended. No rate was checked for a precursor of Mo, Ru or Hf, on a native oxide, or for any precursor on a layer. The Si₃N₄ slab isn't in its lowest form. The values here count from the slab as it was prepared, unless they say otherwise.", "definitions": "Energies are electronic ones, in eV, with no zero-point term. A binding energy, a top and a reaction energy count from the surface and the molecule apart, and are negative where they lie lower. A reaction's top is its highest saddle, or what stands in for one, and its products may lie higher still. Its barrier is that top above the whole molecule's bound state, as it's given. No barrier was searched between that state and the gas or a path's start, so the desorption barrier is taken as the binding's size. A reaction's values are those of the site where its path was followed, and its product may lie lower at another. A table of the fastest reaction's rates takes each method's own fastest at each temperature. A star marks what is bound to the surface, and ·H a molecule or ligand that has taken up a hydrogen.", "rates": {"about": "Rates are by transition-state theory, from each named method's energies on r²SCAN+rVV10's structures, with a value for each temperature. The spread is the range of the methods' logarithms. rev-vdW-DF2 and optB88-vdW are close kin, so their agreement shows little. Gases are ideal, with their translation, rigid rotation, symmetry number and spin. Calculated vibrations are r²SCAN+rVV10's harmonic ones, of the whole molecule and of the surface's light atoms that it engages. A small imaginary one counts as real, and any under 50 cm⁻¹ is raised to that. Estimated vibrations come from a rule of ours, which turns a gas's rigid motions into soft vibrations and is fitted to calculated ones, so their prefactors are only typical ones. On 919 calculated states, most of them outside that fit, it misses the free energy's thermal part by 12% on average (about 13-fold in a rate at 280 °C), and by far more with bulky ligands, so it's shifted to match a like calculated state where there is one. Every site is taken to cover 0.2 nm², to match the calculated one, to ignore its neighbours and to trap each molecule that strikes it while it's empty. Desorption follows from that by detailed balance. “At once” marks a constant over kT/h, about 10¹³ s⁻¹, where this theory fails and no spread is given. A reaction's rate is how fast an unreacted site is converted for good, if that were its only reaction. A product can fall back until its by-product leaves, or until a further step uses it up, which is assumed to take a second. Only the time that a site spends unreacted is counted, so a rate can exceed that step's. An H atom that splits off an arriving molecule on a metal is assumed not to return. The rate includes the wait for a molecule, so it can't exceed the collisions, and methods that all reach that limit may still differ on the barrier. Tunnelling, other conformers and a weakly bound molecule's free gliding are left out, so the spread isn't the whole error. These are single steps on an ideal face, and not rates of growth.", "celsius": [150, 250, 350], "pressures_Pa": {"precursor": 10, "co-reactant": 100}}, "surfaces": {"Ru(0001)": {"is": "bare Ru(0001)", "work_function_eV": {"r²SCAN+rVV10": 5.14}}, "Si₃N₄": {"is": "amorphous Si₃N₄ with 4.3 NH₂ and 4.3 NH per nm²", "note": "This is one patch of 1.2 nm² of one glass, whose sites differ from each other and from other patches'. Its top has tetrahedra that share an edge, which may be unusually reactive.", "slab's_band_edges_from_the_vacuum_eV": {"r²SCAN+rVV10": {"highest_filled": -4.53, "lowest_empty": -0.76}, "HSE06-D3(BJ)": {"highest_filled": -5.15, "lowest_empty": -0.75}}}}, "precursor_on_the_clean_surfaces": {"Ru(0001)": {"cell": "1.57 nm², 100 atoms before the gas, 3×3 k-points and 570 eV", "doubts": ["Some of these results are doubtful; see the notes after them."], "whole_molecule": {"held_by": "6 bonds between its C and the face's Ru, 2 bonds between its Cu and the face's Ru and 6 bonds between its O and the face's Ru", "shortest_distances_Å": {"its C to the face's Ru": 2.13, "its Cu to the face's Ru": 2.64, "its O to the face's Ru": 2.18}, "its_most_stretched_bond": "Cu–O, by 25%", "bader_charge_of_the_bound_molecule_e": -2.37, "binding_energy_eV": {"r²SCAN+rVV10": -5.53, "rev-vdW-DF2": -4.66, "optB88-vdW": -4.63, "spread": "0.90 eV (16%)"}, "vibrations": "calculated", "desorption": {"log10_prefactor_per_second_at_250_C": 21.7, "log10_rate_constant_per_second": {"r²SCAN+rVV10": [-45.1, -32.3, -23.6], "rev-vdW-DF2": [-34.7, -23.9, -16.6], "optB88-vdW": [-34.3, -23.6, -16.3], "spread": [10.8, 8.7, 7.3]}}}, "fastest_reaction_by_r²SCAN+rVV10_at_250_C": {"equation": "Cu(hfac)₂ → C₁₀HCuF₁₂O₄* + H*, by C–H scission", "sort": "scission of one of its C–H bonds", "lengths_at_its_top_Å": {"C–H, parting": 1.28}, "bader_charge_of_the_gas's_atoms_at_its_end_e": -2.72, "barrier_eV": {"r²SCAN+rVV10": 1.56, "rev-vdW-DF2": 1.42, "optB88-vdW": 1.53, "spread": "0.14 eV (9%)"}, "top_eV": {"r²SCAN+rVV10": -3.97, "rev-vdW-DF2": -3.24, "optB88-vdW": -3.09, "spread": "0.88 eV (22%)"}, "reaction_energy_eV": {"r²SCAN+rVV10": -5.33, "rev-vdW-DF2": -4.54, "optB88-vdW": -4.41, "spread": "0.92 eV (17%)"}, "vibrations": "calculated", "log10_prefactor_per_second_at_250_C": 13.5}, "log10_rate_of_the_fastest_reaction_per_site_per_second": {"r²SCAN+rVV10": [-3.6, -0.3, 1.9], "rev-vdW-DF2": [-1.9, 1.0, 3.0], "optB88-vdW": [-3.3, -0.1, 2.1], "spread": [1.7, 1.3, 1.1]}, "other_reactions": [{"equation": "Cu(hfac)₂ → Cu(hfac)* + hfac*", "doubts": ["Some of these results are doubtful; see the notes after them."], "r²SCAN+rVV10": {"reaction_energy_eV": -4.77}, "notes_on_the_results": {"doubts": ["At 250 °C its product mostly falls back.", "Its top has no imaginary vibration among the atoms that were moved, so it's very flat, or needs more of the face to move.", "One of its bonds parts where no saddle was located, so its saddle is that of another stage."]}}], "notes_on_the_results": {"doubts": ["The bound molecule comes within 2.8 Å of its periodic image, so its energy includes that contact.", "The bound molecule has a bond far longer than in the gas (Cu–O, by 25%), so it's only loosely called whole."]}}, "Si₃N₄": {"cell": "2.33 nm², 210 atoms before the gas, 1×1 k-points and 570 eV", "doubts": ["Some of these results are doubtful; see the notes after them."], "whole_molecule": {"held_by": "1 bond between its Cu and the face's N and 1 hydrogen bond between its F and the face's H", "shortest_distances_Å": {"its Cu to the face's N": 2.23, "its F to the face's H": 2.14}, "bader_charge_of_the_bound_molecule_e": -0.19, "binding_energy_eV": {"r²SCAN+rVV10": -1.72, "rev-vdW-DF2": -1.35, "optB88-vdW": -1.86, "HSE06-D3(BJ)": -1.62, "spread": "0.51 eV (30%)"}, "vibrations": "calculated", "desorption": {"log10_prefactor_per_second_at_250_C": 18.9, "log10_rate_constant_per_second": {"r²SCAN+rVV10": [-0.3, 3.4, 5.9], "rev-vdW-DF2": [4.1, 6.9, 8.8], "optB88-vdW": [-2.0, 2.0, 4.7], "HSE06-D3(BJ)": [0.9, 4.3, 6.7], "spread": [6.1, 4.1]}}}, "fastest_reaction_by_r²SCAN+rVV10_at_250_C": {"equation": "N–H* + Cu(hfac)₂ → N–Cu(hfac)* + Hhfac", "doubts": ["Some of these results are doubtful; see the notes after them."], "sort": "exchange of its hfac with the face's N–H", "lengths_at_its_top_Å": {"N–H, parting": 1.67, "H–O, forming": 1.03, "Cu–N, forming": 1.82}, "barrier_eV": {"rev-vdW-DF2": 1.05, "optB88-vdW": 1.14, "HSE06-D3(BJ)": 1.46}, "top_eV": {"optB88-vdW": -0.72, "HSE06-D3(BJ)": -0.16}, "reaction_energy_with_the_by_product_in_the_gas_eV": {"r²SCAN+rVV10": 0.46, "rev-vdW-DF2": 0.19, "optB88-vdW": 0.09, "HSE06-D3(BJ)": 0.46, "spread": "0.37 eV (80%)"}, "desorption_barrier_of_the_by_product_eV": {"r²SCAN+rVV10": 0.95, "rev-vdW-DF2": 0.68, "optB88-vdW": 1.02, "HSE06-D3(BJ)": 0.77, "spread": "0.34 eV (36%)"}, "vibrations": "calculated and estimated", "log10_prefactor_per_second_at_250_C": 12.8, "notes_on_the_results": {"doubts": ["Its top has no imaginary vibration among the atoms that were moved, so it's very flat, or needs more of the face to move.", "Its saddle is very loose, or another motion's."]}}, "log10_rate_of_the_fastest_reaction_per_site_per_second": {"r²SCAN+rVV10": [-5.3, -0.9], "rev-vdW-DF2": [-0.6, -0.7, -1.0], "optB88-vdW": [-2.6, 1.1, 2.3], "HSE06-D3(BJ)": [-5.3, -2.3, -2.2]}, "notes_on_the_results": {"doubts": ["The lowest pose, at -1.91 eV in r²SCAN+rVV10, has one of the molecule's own bonds open. It isn't taken as the bound molecule, as a reaction's path opens such a bond on its way. That can be easy, and a molecule that settles in that pose is held more firmly, and may face higher barriers, than is given."]}}}, "co_reactant_on_the_clean_surface": {"Ru(0001)": {"cell": "1.01 nm², 64 atoms before the gas, 3×3 k-points and 510 eV", "doubts": ["Some of these results are doubtful; see the notes after them."], "whole_molecule": {"held_by": "2 bonds between its H and the face's Ru", "shortest_distances_Å": {"its H to the face's Ru": 1.7}, "its_most_stretched_bond": "H–H, by 28%", "bader_charge_of_the_bound_molecule_e": -0.07, "binding_energy_eV": {"r²SCAN+rVV10": -0.68, "rev-vdW-DF2": -0.51, "optB88-vdW": -0.43, "spread": "0.25 eV (37%)"}, "vibrations": "calculated", "desorption": {"log10_prefactor_per_second_at_250_C": 14.7, "log10_rate_constant_per_second": {"r²SCAN+rVV10": [7.1, 8.5, 9.5], "rev-vdW-DF2": [9.1, 10.2, 10.9], "optB88-vdW": [10.1, 11.0, 11.6], "spread": [3.0, 2.5, 2.1]}}}, "fastest_reaction_by_r²SCAN+rVV10_at_250_C": {"equation": "H₂ → H* + H*", "doubts": ["Some of these results are doubtful; see the notes after them."], "sort": "scission of its H–H bond", "lengths_at_its_top_Å": {"H–H, parting": 1.17}, "bader_charge_of_the_gas's_atoms_at_its_end_e": -0.56, "barrier_eV": {"r²SCAN+rVV10": 0.02, "rev-vdW-DF2": 0.03, "optB88-vdW": 0.04, "spread": "0.02 eV"}, "top_eV": {"r²SCAN+rVV10": -0.66, "rev-vdW-DF2": -0.48, "optB88-vdW": -0.38, "spread": "0.28 eV (42%)"}, "reaction_energy_eV": {"r²SCAN+rVV10": -1.38, "rev-vdW-DF2": -1.17, "optB88-vdW": -1.04, "spread": "0.34 eV (25%)"}, "vibrations": "calculated", "notes_on_the_results": {"doubts": ["By r²SCAN+rVV10 at 250 °C its H could return within a second, so its rate holds only if that H is carried off."]}}, "log10_rate_of_the_fastest_reaction_per_site_per_second": {"r²SCAN+rVV10": [6.3, 6.2, 6.2], "rev-vdW-DF2": [6.3, 6.2, 6.2], "optB88-vdW": [6.3, 6.2, 6.2], "spread": [0.0, 0.0, 0.0]}, "notes_on_the_results": {"doubts": ["The bound molecule has a bond far longer than in the gas (H–H, by 28%), so it's only loosely called whole."]}}}, "comparison": {"about": "These are calculated steps on ideal slabs, and no forecast of whether or where a film grows, even where the methods agree. A rule that we built on such steps called 22 of 50 published cases of selective deposition rightly (44%), where always saying “no selectivity” gets 25. What follows comes from the same states as the rates above. The precursor's uptake is how often an empty site gains it for at least a second. Where the bound molecule stays that long, every collision is assumed to count, less any that a calculated saddle before that state turns back. Otherwise it's the collisions times the chance of its likeliest reaction that leaves its central atom there. It has a range where a product can fall back or carry that atom off, or where the whole molecule, if it ignored its neighbours, would fill most sites but leaves within a second, as the further step that uses that state up takes a second or no time. Where r²SCAN+rVV10 has a by-product leave within that second, its calculated exit is the further step, and gives no range.", "log10_of_the_precursor's_uptake_on_Ru(0001)_over_that_on_Si₃N₄": {"r²SCAN+rVV10": [0.0, "0.0 to 4.7"], "rev-vdW-DF2": ["0.0 to 4.4", 4.8, 5.0], "optB88-vdW": [0.0, 1.0, 1.6]}, "at_250_C": "By r²SCAN+rVV10, on Ru(0001) the precursor binds by 5.5 eV and stays, and is assumed to be taken up at every collision, which is an upper limit, as any barrier on its way in is left out. On Ru(0001) its bound state already has a bond far longer than in the gas, and so is partly reacted. On Si₃N₄ the precursor is taken up by reacting (N–H* + Cu(hfac)₂ → N–Cu(hfac)* + Hhfac), at about 10^-1 s⁻¹, or at about 10^4 s⁻¹ if the whole molecule, which fills most sites but leaves within a second, is used up at once. On Si₃N₄ that reaction may have an easier way than the one that is given, so the rate may be too low. Its calculated uptake is left undecided between the two by r²SCAN+rVV10, but at least tenfold faster on Ru(0001) by rev-vdW-DF2 and optB88-vdW. It's over 1 s⁻¹ on both by optB88-vdW."}}